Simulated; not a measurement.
{"formula": "MgAuZn", "space_group": "Cmcm", "property": "electric field gradients and quadrupole couplings", "method": {"name": "r²SCAN", "program": "dft", "known_error": "These runs use's own PAW data, which differ from the ground state's."}, "notes": ["The gradients are for atoms at rest. Vzz is the tensor's principal value of largest size. A coupling is the size of eQVzz/h, for the isotope's tabulated quadrupole moment Q (Stone, IAEA, INDC(NDS)-0833, 2021).", "Spin–orbit coupling is left out, which can move the gradients at and beside Au. In our tests it moved some heavy elements' by next to nothing, and Bi's in Bi₂Se₃ by over half."], "caution": "Some of these results are doubtful; see the notes after them.", "values": {"sites": {"Mg": {"Vzz_1e21_V_per_m2": 0.46, "asymmetry": 0.01, "isotope": "25Mg", "quadrupole_coupling_size_MHz": 2.22, "highest_NQR_line_MHz": 0.667}, "Au": {"Vzz_1e21_V_per_m2": 6.48, "asymmetry": 0.92, "Vzz_axis": "along b (towards a neighbouring Mg)", "isotope": "197Au", "quadrupole_coupling_size_MHz": 85.7, "highest_NQR_line_MHz": 48.5}, "Zn": {"Vzz_1e21_V_per_m2": 8.14, "asymmetry": 0.14, "isotope": "67Zn", "quadrupole_coupling_size_MHz": 24.0, "highest_NQR_line_MHz": 7.17}}}, "structure": {"cell": {"a": 4.246, "b": 9.502, "c": 5.208}, "sites": [["Mg", "4c", 0, 0.2891, 0.25], ["Au", "4c", 0, 0.5953, 0.25], ["Zn", "4a", 0, 0, 0]], "relaxed_in": "r²SCAN", "starting_structure": "a calculated one from the Alexandria database"}, "ground_state": {"method": "r²SCAN", "program": "dft", "energy_above_hull_meV_per_atom": 0, "magnetic_order": "none"}, "notes_on_the_results": {"notes": ["By Löwdin's projections in the DFT code, Au's d orbitals hold 9.80 electrons, and dxy + dx²−y² − (dxz + dyz)/2 − dz² is −0.02, with z along the axis of Vzz. These counts move charge from anions to cations, so they compare only between sites with like neighbours, and to about 0.03 electron. A positive imbalance makes Vzz more positive, but uneven p orbitals, which aren't counted, often outweigh it.", "The gradient at Au is less sure than the known error says. Those of linear gold(I) were 11 to 38% too small, and those of square-planar gold(III) up to 1.9 mm/s off, most of all where the measured one is near zero.", "At Mg and Zn, a coarser mesh of k-points may change the gradient by up to a quarter, or by 0.04 × 10²¹ V/m² where it is small.", "Where the asymmetry is near 1, Vzz's sign and axis say little.", "The remaining notes are on the crystal's structure and ground state.", "Learned potentials relaxed some other structures of this formula and put them higher, and DFT didn't calculate them, so one may still be lower."]}, "run_times": {"this_property": ["r²SCAN single point with electric field gradients (6 atoms, 3,960 k-points): 52 s on 4 vCPUs (Intel Xeon).", "r²SCAN single point with electric field gradients on a coarser k-mesh as a check (6 atoms, 1,764 k-points): 46 s on 4 vCPUs (Intel Xeon).", "r²SCAN single point (6 atoms, 960 k-points): 24 s on 4 vCPUs (AMD EPYC).", "Together these used 8.1 vCPU-minutes."]}}